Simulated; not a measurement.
{"formula": "Mg2Pd3Zn", "space_group": "Cmmm", "property": "electric field gradients and quadrupole couplings", "method": {"name": "r²SCAN", "program": "our DFT code", "known_error": "In our tests on 74 crystals, 83 quadrupole couplings of various elements lay typically 10% from the measured ones, and within 25% four times in five, though small ones can be far off."}, "notes": ["The gradients are for atoms at rest. Vzz is the tensor's principal value of largest size. A coupling is the size of eQVzz/h, for the isotope's tabulated quadrupole moment Q (Stone, IAEA, INDC(NDS)-0833, 2021). A site's number counts its element's sites in the structure's order."], "caution": "Some of these results are doubtful; see the notes after them.", "structure": {"cell": {"a": 4.219, "b": 12.654, "c": 6.76}, "sites": [["Mg", "2a", 0, 0, 0], ["Mg", "2d", 0, 0, 0.5], ["Mg", "4i", 0, 0.3336, 0], ["Pd", "4l", 0, 0.5, 0.2571], ["Pd", "8n", 0, 0.1691, 0.2617], ["Zn", "4j", 0, 0.3343, 0.5]], "relaxed_in": "r²SCAN", "starting_structure": "a calculated one from the Alexandria database"}, "values": {"sites": {"Mg1": {"Vzz_1e21_V_per_m2": -0.6, "asymmetry": 0.21, "isotope": "25Mg", "quadrupole_coupling_size_MHz": 2.88, "highest_NQR_line_MHz": 0.856}, "Mg2": {"Vzz_1e21_V_per_m2": -0.64, "asymmetry": 0.04, "isotope": "25Mg", "quadrupole_coupling_size_MHz": 3.07, "highest_NQR_line_MHz": 0.921}, "Mg3": {"Vzz_1e21_V_per_m2": -0.38, "asymmetry": 0.18, "isotope": "25Mg", "quadrupole_coupling_size_MHz": 1.84, "highest_NQR_line_MHz": 0.55}, "Pd1": {"Vzz_1e21_V_per_m2": 3.86, "asymmetry": 0.66, "isotope": "105Pd", "quadrupole_coupling_size_MHz": 61.5, "highest_NQR_line_MHz": 17.2}, "Pd2": {"Vzz_1e21_V_per_m2": 4.04, "asymmetry": 0.27, "isotope": "105Pd", "quadrupole_coupling_size_MHz": 64.5, "highest_NQR_line_MHz": 19.1}, "Zn": {"Vzz_1e21_V_per_m2": -1.85, "asymmetry": 0.01, "Vzz_axis": "along c", "isotope": "67Zn", "quadrupole_coupling_size_MHz": 5.47, "highest_NQR_line_MHz": 1.64}}}, "ground_state": {"method": "r²SCAN", "program": "our DFT code", "energy_above_hull_meV_per_atom": 6, "magnetic_order": "none"}, "notes_on_the_results": {"notes": ["The gradient at Pd1 and Pd2 is what is left of large parts that cancel. In our repeats of gradients over 0.3 × 10²¹ V/m² that passed our other checks, our DFT code's and VASP's sizes differed by over a quarter at 3 of 36 sites of Pd and 12 of 55 of Pt.", "At Mg1, Mg2, Mg3, Pd1 and Pd2, a coarser mesh of k-points may change the gradient by up to a quarter, or by 0.04 × 10²¹ V/m² where it is small."]}, "run_times": {"this_property": ["Our DFT code, r²SCAN single point with electric field gradients (12 atoms, 1,050 k-points): 17 s on 16 vCPUs (AMD EPYC).", "Our DFT code, r²SCAN single point with electric field gradients (12 atoms, 480 k-points): 34 s on 4 vCPUs (AMD EPYC).", "Together these used 6.8 vCPU-minutes."]}}